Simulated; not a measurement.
{"material": "amorphous Si₆₂Mg₃₈ oxynitride with 55% N", "nominal_atomic_percent": {"Mg": 16.74, "N": 30.78, "O": 25.18, "Si": 27.31}, "how_its_cells_were_made": "The learned potential PET-MAD-S 1.6 cooled 6 melts of about 101 atoms (starting temperature 3500 to 4100 K) at 76 to 90 K/ps, with its pressure corrected to DFT's, to 45% of their starting temperature, and then to 300 K in a few ps. VASP, in r²SCAN+rVV10 without spin, then relaxed each glass's atoms and volume at 0 K. Springs kept the hot anions from pairing. So fast a quench leaves more disorder than a real glass has, and the composition may really crystallise or unmix.", "cell": "Number 1 of 6. One cell's values scatter about the glass's.", "atoms_in_the_cell": {"Mg": 16, "N": 30, "O": 25, "Si": 27}, "structure": {"method": "A learned potential's quench, last relaxed in r²SCAN+rVV10 by our DFT code.", "cubic_cell_side_angstrom": 10.463, "positions_angstrom": {"Mg": [[2.49, 0.5, 10.02], [6.59, 7.52, 2.04], [4.78, 4.29, 2.3], [7.64, 4.99, 0.62], [0.28, 8.34, 8.57], [9.8, 7.35, 2.92], [1.81, 5.24, 4.09], [2.91, 9.98, 2.81], [9.71, 2.64, 10.03], [2.45, 5.58, 7.05], [5.65, 10.21, 1.03], [1.79, 3.27, 1.7], [8.85, 10.06, 2.96], [7.83, 3.85, 6.0], [5.12, 4.07, 7.4], [1.06, 9.56, 5.05]], "N": [[4.18, 2.44, 6.46], [6.08, 5.44, 6.08], [7.79, 3.64, 2.2], [9.83, 8.9, 4.29], [5.95, 5.76, 3.23], [3.79, 5.02, 8.69], [7.08, 3.65, 7.97], [3.56, 6.08, 5.01], [3.66, 9.82, 0.9], [3.66, 8.26, 6.89], [1.65, 3.73, 7.95], [7.14, 8.54, 0.1], [7.42, 10.19, 5.08], [4.74, 7.33, 10.13], [2.21, 8.7, 9.34], [6.41, 7.92, 7.64], [8.18, 1.17, 2.09], [5.43, 1.84, 1.34], [7.76, 1.02, 7.83], [2.92, 2.69, 10.43], [5.25, 8.52, 5.03], [6.69, 5.95, 9.39], [9.14, 4.63, 9.68], [1.39, 5.15, 10.45], [5.23, 1.9, 9.02], [5.45, 0.06, 6.94], [10.37, 1.55, 8.41], [8.5, 5.92, 7.24], [9.52, 9.71, 9.49], [5.3, 4.29, 0.37]], "O": [[1.22, 9.2, 6.96], [0.76, 6.08, 2.58], [6.3, 9.35, 2.71], [0.44, 6.17, 8.13], [9.32, 8.76, 1.64], [9.8, 7.22, 10.13], [2.56, 7.4, 1.24], [4.88, 3.65, 4.22], [4.98, 0.78, 4.18], [8.18, 6.27, 2.14], [2.94, 4.9, 2.13], [2.63, 8.63, 4.24], [9.82, 2.21, 3.97], [9.19, 9.59, 6.91], [1.55, 0.63, 3.72], [7.85, 7.6, 5.4], [9.83, 3.78, 6.74], [8.45, 4.87, 4.48], [7.66, 2.3, 10.26], [6.67, 2.18, 5.56], [1.0, 1.85, 5.95], [10.38, 2.73, 1.42], [1.75, 3.28, 3.72], [3.1, 0.35, 8.09], [0.78, 5.79, 5.72]], "Si": [[0.97, 2.02, 4.34], [10.11, 5.43, 6.79], [8.87, 8.66, 0.11], [7.06, 2.2, 1.42], [5.95, 9.83, 4.21], [4.4, 1.24, 7.61], [5.04, 2.23, 5.05], [2.58, 9.2, 7.8], [1.91, 5.96, 1.45], [7.89, 4.99, 8.56], [6.96, 0.72, 6.38], [7.58, 5.12, 3.19], [0.55, 2.66, 7.31], [10.41, 5.75, 9.7], [5.27, 8.84, 6.75], [9.28, 0.25, 8.19], [6.32, 7.65, 9.38], [4.96, 5.6, 9.8], [4.66, 2.68, 0.06], [3.32, 8.34, 0.13], [9.17, 2.48, 2.51], [3.66, 7.8, 5.16], [7.12, 6.71, 6.54], [2.46, 4.06, 9.36], [8.68, 9.01, 5.46], [6.94, 2.2, 8.77], [5.12, 5.39, 4.7]]}}, "density": {"method": "The volume that VASP's r²SCAN+rVV10 gave after the learned potential's quench.", "known_error": "It was 4% from the measured density (root mean square) in 45 oxide glasses and dense films.", "g_per_cm3": 2.85}, "thermal_conductivity": {"method": "Calculated by the harmonic theory of Allen and Feldman, in r²SCAN+rVV10 without spin, by our plane-wave PAW DFT code. That relaxed the cell's atoms again at its volume, to 0.003 eV/Å, and found its force constants by perturbation theory, at 500 eV and Γ. They were interpolated to 4×4×4 wavevectors, with the long-ranged forces of the Born charges. A mode's diffusivity sums its couplings to the others by the heat flux, and we gave that sum's delta function a Gaussian's standard deviation of 1.6 meV, which is four spacings of the lower half of the modes. The modes have Bose–Einstein statistics, and the structure is frozen at every temperature. Anharmonicity, the long free paths of sound waves, any electrons' heat and a film's interfaces are left out.", "known_error": "It usually reads low, and it failed its check on films. For about 55 bulk oxide glasses at room temperature, it gave a median 0.8 of the measured value, and 0.65 to 1.1 for eight in ten. About a quarter of those were measured as diffusivities, which we multiplied by our own heat capacities. For 19 oxide and nitride films the median was 0.8 too, but that range was 0.5 to 1.6, and it predicted the changes between one laboratory's films no better than assuming none. In–Zn and In–Ga–Zn oxides read 0.45 to 0.75, and no oxide of Hf or Zr could be checked. Other temperatures are nearly unchecked, and the cold values can be much lower still, as Si₃N₄'s was at 100 K.", "at_300_k_w_per_m_k": 1.18, "along_x_y_and_z_at_300_k_w_per_m_k": [1.12, 1.21, 1.21], "by_temperature_w_per_m_k": {"100 K": 0.492, "150 K": 0.753, "200 K": 0.942, "250 K": 1.08, "300 K": 1.18, "400 K": 1.31, "500 K": 1.38, "600 K": 1.43}}, "dielectric_response": {"method": "Perturbation theory in r²SCAN+rVV10 by our DFT code, on a shifted 2×2×2 mesh, with the ions' part from the harmonic modes at Γ. One soft mode can dominate that part in a cell.", "known_error": "These weren't themselves checked against measurements. In 356 oxide cells both constants were a median 2% above those of a method in VASP, whose static constant erred by about 25% against measured oxides. That one was 1.6 to 1.8 times too high for five of nine films with much La or Zr, and only 0.4 to 0.6 of the four highest measured constants, those of Nb₂O₅, SrTa₂O₆, LaLuO₃ and a bismuth borate.", "electronic_dielectric_constant": 3.31, "static_dielectric_constant": 9.25, "mean_born_charges_e": {"Mg": 2.06, "N": -2.25, "O": -1.92, "Si": 3.06}}, "run_times": ["r²SCAN+rVV10 relaxation, perturbation theory with a field and Allen–Feldman sums in our DFT code (98 atoms): 422 s on 16 vCPUs (AMD EPYC)."]}